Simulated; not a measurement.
{"formula": "Ca2MgFe(CO3)4", "space_group": "P-1", "property": "dielectric response", "method": {"name": "r²SCAN+U (U = 2.5 eV on Fe) finite displacements for the vibrations and the Born charges, by forces and Berry phases, and HSE06 perturbation theory for the electronic permittivity, at 0 K, in its magnetic order", "program": "dft", "known_error": "In our tests of this method on magnetic insulators in which HSE06 gave a value, most of them with a U, the electronic permittivity was typically 5% from the measured one (12 crystals, whose mean errors reached 10%), and the static one typically 7% (15, many measured at room temperature, whose mean errors reached 21%)."}, "notes": ["Perturbation theory here doesn't take r²SCAN with spin, so the electronic permittivity is HSE06's, on the same structure.", "The indices and the reflectance, at normal incidence, hold well below the gap and above the vibrations, and the polarisability is by Clausius and Mossotti's relation. A single permittivity is a mean over directions, and the single index and the reflectance follow from the mean electronic permittivity. The principal indices are listed lowest first, and the birefringence is their spread.", "Tensors have x along a and y in the plane of a and b, and a Born tensor is that of the atom at its site's listed position, with a row for each direction of the field. An element's sites are numbered in the structure's order.", "The listed frequencies are harmonic, at Γ and transverse, with each degenerate set given once. Stability away from Γ wasn't calculated.", "The remaining notes are on the crystal's structure and ground state.", "In our tests on oxides, the gap in r²SCAN with a U missed measured ones by 0.5 eV on average, and was about as often too wide as too narrow.", "r²SCAN+U can choose the wrong magnetic order, or give one to a crystal that really has none."], "caution": "The crystal's structure or ground state is in some doubt; see the notes after the results.", "structure": {"cell": {"a": 4.834, "b": 6.027, "c": 7.738, "alpha": 106.51, "beta": 90.07, "gamma": 90.61}, "sites": [["Ca", "1a", 0, 0, 0], ["Ca", "1h", 0.5, 0.5, 0.5], ["Mg", "1b", 0, 0, 0.5], ["Fe", "1e", 0.5, 0.5, 0], ["C", "2i", 0.0019, 0.4863, 0.755], ["C", "2i", 0.5004, 0.0125, 0.7413], ["O", "2i", 0.1137, 0.3449, 0.6172], ["O", "2i", 0.1543, 0.6169, 0.8805], ["O", "2i", 0.2355, 0.0032, 0.2737], ["O", "2i", 0.2624, 0.4963, 0.2351], ["O", "2i", 0.342, 0.8876, 0.6172], ["O", "2i", 0.3928, 0.1472, 0.8848]], "relaxed_in": "r²SCAN+U (U = 2.5 eV on Fe)", "starting_structure": "a calculated one from the Materials Project"}, "values": {"static_permittivity": 7.79, "electronic_permittivity": 2.71, "ionic_permittivity": 5.08, "refractive_index": 1.65, "principal_refractive_indices": [1.524, 1.704, 1.708], "birefringence": 0.184, "reflectance_below_the_gap": 0.06, "electronic_polarisability_Å3_per_formula_unit": 18.8, "static_permittivity_tensor": [[8.31, 0.09, 0.17], [0.09, 7.13, 0.83], [0.17, 0.83, 7.94]], "electronic_permittivity_tensor": [[2.91, 0, 0], [0, 2.45, 0.24], [0, 0.24, 2.78]], "born_charges_e": [{"site": "Ca1", "mean": 2.45, "tensor": [[2.51, 0.07, 0.13], [-0.07, 2.52, -0.01], [-0.17, 0.01, 2.33]]}, {"site": "Ca2", "mean": 2.51, "tensor": [[2.44, 0.1, 0.2], [-0.11, 2.45, -0.01], [-0.16, -0.03, 2.62]]}, {"site": "Mg", "mean": 2.28, "tensor": [[2.36, -0.13, -0.22], [0.13, 2.11, 0.16], [0.24, 0.13, 2.38]]}, {"site": "Fe", "mean": 2.36, "tensor": [[2.46, -0.12, -0.14], [0.08, 2.31, 0.16], [0.26, 0.18, 2.3]]}, {"site": "C1", "mean": 2.3, "tensor": [[3.38, 0.05, 0.14], [0.02, 0.97, 1.09], [-0.02, 1.24, 2.55]]}, {"site": "C2", "mean": 2.25, "tensor": [[3.08, -0.01, -0.04], [-0.07, 0.98, 1.25], [-0.02, 1.09, 2.7]]}, {"site": "O1", "mean": -1.56, "tensor": [[-1.53, 0.1, 0.54], [0.09, -1.18, -0.57], [0.56, -0.6, -1.98]]}, {"site": "O2", "mean": -1.57, "tensor": [[-1.75, -0.14, -0.73], [-0.12, -1.23, -0.5], [-0.64, -0.59, -1.71]]}, {"site": "O3", "mean": -1.52, "tensor": [[-2.43, 0.12, 0.06], [0.1, -0.83, -0.09], [0.08, -0.04, -1.29]]}, {"site": "O4", "mean": -1.58, "tensor": [[-2.62, 0.07, 0.08], [0.07, -0.8, 0], [0.09, 0.01, -1.32]]}, {"site": "O5", "mean": -1.55, "tensor": [[-1.6, -0.16, -0.55], [-0.19, -1.25, -0.62], [-0.61, -0.59, -1.81]]}, {"site": "O6", "mean": -1.57, "tensor": [[-1.41, 0.01, 0.51], [0.1, -1.34, -0.71], [0.48, -0.66, -1.94]]}], "infrared_active_frequencies_cm-1": [71, 127, 135, 139, 146, 150, 164, 185, 211, 221, 247, 255, 263, 292, 300, 321, 333, 338, 349, 360, 371, 710, 719, 722, 725, 857, 864, 1099, 1099, 1413, 1419, 1455, 1484], "permittivity_that_each_adds": [0.01, 0.23, 0.07, 0.54, 0.64, 0.85, 0.02, 0.01, 0.11, 0.15, 0.12, 0.01, 0.1, 0.27, 0.07, 0.36, 0.3, 0.2, 0.19, 0.19, 0.12, 0.0, 0.0, 0.01, 0.0, 0.03, 0.0, 0.0, 0.0, 0.21, 0.2, 0.02, 0.01], "other_optical_frequencies_cm-1": [128, 140, 174, 181, 191, 224, 247, 288, 299, 310, 329, 358, 702, 713, 719, 722, 859, 866, 1096, 1099, 1366, 1441, 1448, 1540], "highest_polar_longitudinal_frequency_cm-1": 1582}, "ground_state": {"method": "r²SCAN+U", "program": "dft", "energy_above_hull_meV_per_atom": 1, "magnetic_order": "ferromagnetic", "kind_of_order_is_decided_in_this_method": false}, "notes_on_the_results": {"notes": ["Of the 5.08 that the ions add to the mean permittivity, 0.85 comes from the vibration at 150 cm⁻¹ (kinetic energy 68% O and 25% Ca), 0.64 from that at 146 cm⁻¹ (61% O and 33% Ca) and 0.54 from that at 139 cm⁻¹ (53% O and 38% Ca). The lowest vibration that adds 0.1 or more is at 127 cm⁻¹ (42% O, 32% Ca and 20% Fe), and adds 0.23. The polar vibrations' mean frequency, weighted by what each adds and taken over inverse squares, is 189 cm⁻¹.", "The lowest optical vibration's kinetic energy is 41% O, 31% Ca and 16% Fe, and the highest one's 72% C and 28% O.", "The structure's symmetry forbids piezoelectricity.", "For comparison, the crystal was relaxed again and calculated wholly in PBEsol, with a U of 3.5 eV on Fe. Its volume there is 0.5% smaller. Its gap on the k-mesh is then 3.08 eV. That gives a mean electronic permittivity of 2.99 and a static one of 8.36, with the lowest vibration at 73 cm⁻¹. That relaxation, and any run in PBEsol with phonons or Berry phases, count in this record's times, but not in its values.", "The remaining notes are on the crystal's structure and ground state.", "The magnetic order is undecided, since the lowest states are too close to rank with confidence.", "The gap depends on the order: in r²SCAN+U and on the same k-points, another state, with opposed spins and no net moment, has a gap that is 0.09 eV wider."]}, "run_times": {"this_property": ["r²SCAN+U finite-difference Γ-point phonons with their ground state (20 atoms, 48 k-points, spin-polarised): 45 min on 16 vCPUs (AMD EPYC).", "r²SCAN+U single point with Berry-phase polarisation, 61 runs (20 atoms, 60 k-points, spin-polarised): 14 to 35 s each on 16 vCPUs, summing to 22 min.", "HSE06 single point (20 atoms, 18 k-points, spin-polarised): 5.4 min on 16 vCPUs (AMD EPYC).", "HSE06 DFPT permittivity and Born charges with their ground state (20 atoms, 18 k-points, further k-points of its own for the field's response, spin-polarised): 6.0 min on 16 vCPUs (AMD EPYC).", "PBEsol+U single point, 4 runs (20 atoms, spin-polarised): from 12 s (24 k-points, light settings) to 29 s (48 k-points) on 4 vCPUs (AMD EPYC), summing to 78 s.", "PBEsol+U single point (20 atoms, 192 k-points, spin-polarised): 24 s on 16 vCPUs (AMD EPYC).", "PBEsol+U search for the lowest filling of the orbitals, 2 runs (20 atoms, 18 k-points, spin-polarised, light settings): 13 to 18 s each on 4 vCPUs (AMD EPYC).", "PBEsol+U relaxation (20 atoms, 48 k-points, spin-polarised, 6 steps): 16 s on 16 vCPUs (AMD EPYC).", "PBEsol+U single point with band energies, 3 runs (20 atoms, 192 k-points, spin-polarised): from 23 s (bands at 54 k-points) to 32 s (bands at 188 k-points) on 16 vCPUs (AMD EPYC), summing to 79 s.", "PBEsol+U DFPT Γ-point phonons, permittivity and Born charges with their ground state (20 atoms, 48 k-points, spin-polarised): 16 min on 16 vCPUs (AMD EPYC).", "Together these used 26 vCPU-hours."]}}